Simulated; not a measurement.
{"formula": "CuAu6Sb", "space_group": "P4/mmm", "property": "orbital make-up of the electronic states", "method": {"name": "r²SCAN, with Löwdin's projections of the states", "program": "our DFT code", "known_error": "In our tests on 61 crystals, our DFT code and VASP agreed within 0.05 eV on a centre and 1 point on a share nine times in ten, but another choice of orbitals often changes a share by 10 to 60% of itself, and typically moves a centre by 0.1 eV, or by 0.3 for an early metal's d and 0.7 for a metal's p."}, "notes": ["Our DFT code projects the states on free atoms' orbitals, made orthogonal by Löwdin's method, and our own script averages over energy, so counts and shares are approximate.", "A shell's centre is the mean energy of the middle 80% of its filled states, over all its element's atoms, and its marks are the means around their 10% and 90% points. Its count includes its share of the bonds, so a formally empty shell has one too.", "Energies are from the Fermi level, and states are counted down to −12 eV, or −17 for Sb 5s and Sb 5p. A shell may have gaps between its marks, so its centre is a mean and needn't be a level. Weight in a distant band can pull a mark far out, and the centre too.", "Densities of states are of both spins, and are converged to about 5%, except beside narrow peaks and in dips. Those at the Fermi level are averaged over about 0.1 eV, so beside a steep edge they take in its tail.", "These states are calculated without spin–orbit coupling, which would split Au 5d and Sb 5p."], "caution": "Some of these results are doubtful; see the notes after them.", "values": {"filled_shells": {"Cu 3d": {"electrons_per_atom": 9.8, "centre_eV": -2.26, "lower_mark_eV": -4.0, "upper_mark_eV": -1.8}, "Au 5d": {"electrons_per_atom": 9.7, "centre_eV": -4.45, "lower_mark_eV": -6.3, "upper_mark_eV": -2.4}, "Sb 5s": {"electrons_per_atom": 1.9, "centre_eV": -9.33, "lower_mark_eV": -11.5, "upper_mark_eV": -2.4}, "Sb 5p": {"electrons_per_atom": 3.5, "centre_eV": -4.03, "lower_mark_eV": -7.3, "upper_mark_eV": -0.5}}, "states_at_the_fermi_level_per_eV_per_atom": 0.31, "mean_states_per_eV_per_atom_in_ranges_from_the_fermi_level": {"−1.5 to 0 eV": 0.36, "−0.3 to 0 eV": 0.35, "0 to 0.3 eV": 0.29, "0 to 1.5 eV": 0.28}, "shares_at_the_fermi_level_percent": {"Au 5d": 23, "Sb 5p": 23, "Cu 3d": 4, "Sb 5s": 2, "the rest": 48}, "states_at_the_fermi_level_per_eV_per_atom_of_its_element": {"Cu 3d": 0.1, "Au 5d": 0.098, "Sb 5s": 0.04, "Sb 5p": 0.57}}, "structure": {"cell": {"a": 4.061, "c": 8.677}, "sites": [["Cu", "1a", 0, 0, 0], ["Au", "1c", 0.5, 0.5, 0], ["Au", "1d", 0.5, 0.5, 0.5], ["Au", "4i", 0, 0.5, 0.2278], ["Sb", "1b", 0, 0, 0.5]], "relaxed_in": "r²SCAN", "starting_structure": "a calculated one from the Alexandria database"}, "ground_state": {"method": "r²SCAN", "program": "our DFT code", "energy_above_hull_meV_per_atom": 93, "magnetic_order": "none"}, "notes_on_the_results": {"notes": ["Within 1.5 eV of the Fermi level the density of states, per eV and atom and averaged over about 0.1 eV, is highest (0.55) at −0.90 eV. It stays above half of that from −1.18 to +0.23 eV. Within 1.5 eV of the Fermi level it is lowest (0.20) at −1.30 eV.", "The rest of the states lies in shells that aren't named, such as most elements' outer s, or in no orbital, as between the atoms. At the Fermi level it is so large that the named shells are a poor description. Most metals' empty p shells aren't projected on, so their neighbours' counts and shares take in part of that weight."]}, "run_times": {"this_property": ["Our DFT code, r²SCAN single point with density of states (8 atoms, 324 k-points, 2,048-point k-mesh for the density of states): 19 s on 16 vCPUs (AMD EPYC)."]}}